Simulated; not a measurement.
{"formula": "CoB4O7", "space_group": "Cmcm", "property": "lattice thermal conductivity", "of": {"temperature_K": 600}, "method": {"name": "the phonons' Boltzmann equation with three-phonon, four-phonon and isotope scattering but none by spins, and wave-like tunnelling between branches, on forces from r²SCAN+U", "program": "The DFT code, phono3py 4.13 and FourPhonon 1.3, with our own scripts for the force constants", "known_error": "In our test of r²SCAN near 300 K on 44 crystals that are bonded in three dimensions, it lay typically 13% above single crystals' measured values and 50% above polycrystals', and one in ten was off by a factor of 2. None of those was a metal or a magnet, or held hydrogen."}, "notes": ["The crystal is taken as perfectly ordered, and any mixing of its elements on one kind of site, as in a solid solution, would usually lower the conductivity, and greatly if their masses differ widely.", "The conductivity is a mean over directions, for the perfect lattice as it is at 0 K, whether or not that survives to this temperature.", "The force constants were fitted to the forces in 30 randomly displaced supercells, with Born charges found by perturbation theory with PBEsol+U, on the crystal as relaxed in that, with a U of 3.32 eV on Co.", "The strongest bonds set the cubic forces' share, which says little of a loosely held atom.", "The carriers' medians are weighted by the heat that each mode carries, and that of the free path needn't be the product of the other two. These medians follow whichever modes still carry the heat, so more scattering can raise them.", "Branches are counted from the lowest at each wavevector.", "The phonons' mesh has 294 wavevectors, and a listed mode's share of the heat is that of all its equivalent wavevectors together. The modes nearest Γ also stand for the longer waves that the mesh misses, so their shares, and those of the lowest frequencies, depend on the mesh.", "Tunnelling between branches is in the conductivity, and is left out of the shares of the heat and of the medians.", "The grains' walls are taken to scatter every phonon. The values by axis within one grain have the bulk crystal's tunnelling.", "An element's sites are numbered in the order in which the structure lists them.", "The heat capacity and the diffusivity too are the vibrations' alone.", "Wavevectors q are in the reciprocal axes of the conventional cell.", "The remaining notes are on the crystal's structure and ground state.", "A real form can lie above another if it is made at high pressure or temperature. DFT can also misrank two forms, as r²SCAN puts rutile above anatase, and hcp Co above bcc.", "In our tests on oxides, the gap in r²SCAN with a U missed measured ones by 0.5 eV on average, and was about as often too wide as too narrow.", "r²SCAN+U can choose the wrong magnetic order, or give one to a crystal that really has none."], "values": {"conductivity_W_per_m_K": 10, "conductivity_by_axis_W_per_m_K": {"a": 9.5, "b": 9.9, "c": 11}, "isotopically_pure_conductivity_W_per_m_K": 10, "conductivity_in_100_nm_grains_W_per_m_K": 7.4, "conductivity_by_axis_within_one_100_nm_grain_W_per_m_K": {"a": 7.0, "b": 6.8, "c": 8.5}, "frequency_below_which_heat_is_carried_in_100_nm_grains_cm-1": {"50%": 141, "90%": 638}, "percent_of_heat_by_the_lowest_three_branches_in_100_nm_grains": 56, "lattice_thermal_diffusivity_mm2_per_s": 2.3, "isochoric_heat_capacity_MJ_per_m3_K": 4.36, "heat_carriers": {"median_free_path_nm": 29, "median_speed_km_per_s": 5.3, "median_lifetime_ps": 5.1, "percent_of_heat_capacity_that_carries_half_the_heat": 0.53}, "frequency_below_which_heat_is_carried_cm-1": {"50%": 115, "90%": 554}, "percent_of_heat_by_frequency_cm-1": {"0 to 100": 41, "100 to 200": 30, "200 to 300": 9, "300 to 400": 5, "400 to 500": 3, "500 to 600": 3, "600 to 700": 2, "700 to 800": 1, "over 800": 5}, "percent_of_heat_by_branch": {"1": 29, "2": 21, "3": 18, "4": 1, "5": 0, "6": 0, "7 to 72": 29}, "modes_that_carry_the_most_heat": [{"branch": 1, "at": "q = (1/3, 1/7, 0)", "equivalent_wavevectors": 4, "frequency_cm-1": 70, "speed_km_per_s": 5.4, "lifetime_ps": 23, "percent_of_heat": 3.9}, {"branch": 3, "at": "q = (1/3, 0, 0)", "equivalent_wavevectors": 2, "frequency_cm-1": 110, "speed_km_per_s": 10, "lifetime_ps": 10.0, "percent_of_heat": 3.8}, {"branch": 3, "at": "q = (0, 1/7, 0)", "equivalent_wavevectors": 2, "frequency_cm-1": 69, "speed_km_per_s": 9.2, "lifetime_ps": 18, "percent_of_heat": 3.6}, {"branch": 2, "at": "q = (0, 1/7, 0)", "equivalent_wavevectors": 2, "frequency_cm-1": 44, "speed_km_per_s": 5.8, "lifetime_ps": 45, "percent_of_heat": 3.6}, {"branch": 1, "at": "q = (0, 0, 1/7)", "equivalent_wavevectors": 2, "frequency_cm-1": 55, "speed_km_per_s": 5.8, "lifetime_ps": 27, "percent_of_heat": 3.1}, {"branch": 1, "at": "q = (0, 1/7, 0)", "equivalent_wavevectors": 2, "frequency_cm-1": 40, "speed_km_per_s": 5.5, "lifetime_ps": 40, "percent_of_heat": 3.0}, {"branch": 2, "at": "q = (0, 1/7, 1/7)", "equivalent_wavevectors": 4, "frequency_cm-1": 69, "speed_km_per_s": 5.6, "lifetime_ps": 16, "percent_of_heat": 2.8}, {"branch": 1, "at": "q = (1/3, 1/7, 1/7)", "equivalent_wavevectors": 8, "frequency_cm-1": 87, "speed_km_per_s": 5.3, "lifetime_ps": 8.7, "percent_of_heat": 2.5}], "heat_capacity_weighted_anharmonic_linewidth_percent_of_frequency": 1.9, "cubic_forces_at_classical_thermal_displacements_percent_of_harmonic": 14, "four_phonon_percent_of_heat_carrying_phonons_scattering": 8, "tunnelling_percent_of_conductivity": 12}, "structure": {"cell": {"a": 10.859, "b": 6.474, "c": 5.174}, "sites": [["Co", "4c", 0, 0.2421, 0.25], ["B", "8e", 0.2966, 0, 0], ["B", "8g", 0.1172, 0.808, 0.25], ["O", "4c", 0, 0.9208, 0.25], ["O", "8g", 0.22, 0.9756, 0.25], ["O", "16h", 0.1287, 0.3172, 0.5225]], "relaxed_in": "r²SCAN+U (U = 2.3 eV on Co)", "starting_structure": "a calculated one from the Materials Project"}, "ground_state": {"method": "r²SCAN+U", "program": "dft", "energy_above_hull_meV_per_atom": 24, "magnetic_order": "antiferromagnetic"}, "notes_on_the_results": {"notes": ["The forces are those of the antiferromagnetic state that was calculated, at 0 K. Its spins or orbitals then have less symmetry than the crystal, so the fit averages the force constants over their domains, and misses the harmonic forces by 0.4%. Heat that the spins carry is left out, and so is their scattering of phonons. That scattering would lower the lattice's part, above all where the spins are disordered. In our test at 300 K, MnF₂, MnO and MnTe, and NiO and Fe₂O₃ with a U, came out at 0.7 to 1.4 times their measured conductivities, but Cr₂O₃ at 3.4 times.", "The conductivity would be 8% higher without four-phonon scattering, and unchanged in the relaxation-time approximation.", "Our own correction for the longest sound waves, which phono3py's mesh samples poorly, gives 15% of the conductivity.", "Tunnelling isn't calculated again for the mean values without four-phonon scattering, with one isotope of each element and in grains, but is held at 1.2 W/(m K).", "By the fitted force constants, the lowest optical mode at Γ is 149 cm⁻¹, moving the atoms mostly along c, with 87% of its kinetic energy on Co; and the lowest mode of the waves that double the cell, at q = (1/2, 1/2, 0), is 126 cm⁻¹, moving the atoms mostly along c, with 66% of its kinetic energy on Co and 24% on O (20% on O3).", "A separate calculation of its harmonic spectrum, by frozen waves, found no imaginary mode at its own wavevectors.", "The remaining notes are on the crystal's structure and ground state.", "The crystal lies 24 meV per atom above another structure of this formula, one from the Materials Project in space group Pbca."]}, "run_times": {"this_property": ["Drawing of randomly displaced supercells: 4 s on 4 vCPUs (Intel Xeon).", "r²SCAN+U single point, 34 runs (spin-polarised): from 29 s (144 atoms, 2 k-points) to 5.3 min (240 atoms, 6 k-points) on 16 vCPUs, summing to 54 min.", "PBEsol+U single point, 3 runs (48 atoms, spin-polarised): from 11 s (32 k-points) to 22 s (108 k-points) on 16 vCPUs (AMD EPYC), summing to 45 s.", "PBEsol+U search for the lowest filling of the orbitals (48 atoms, 12 k-points, spin-polarised, light settings): 99 s on 4 vCPUs (AMD EPYC).", "PBEsol+U relaxation (48 atoms, 32 k-points, spin-polarised, 6 steps): 21 s on 16 vCPUs (AMD EPYC).", "PBEsol+U single point with band energies, 3 runs (48 atoms, 108 k-points, spin-polarised): from 21 s (bands at 10 k-points) to 50 s (bands at 74 k-points) on 16 vCPUs (AMD EPYC), summing to 1.7 min.", "PBEsol+U DFPT permittivity and Born charges with their ground state (48 atoms, 30 k-points, spin-polarised): 7.7 min on 16 vCPUs (AMD EPYC).", "phono3py and FourPhonon, phonon Boltzmann transport with three-phonon scattering and randomly sampled four-phonon processes, after a fit of force constants to given forces (24 atoms, 294 three-phonon q-points): 4.7 min on 16 vCPUs (AMD EPYC).", "Together these used 19 vCPU-hours."]}}